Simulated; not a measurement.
{"formula": "NiRhIr2", "space_group": "C2/m", "property": "optical response and colour of a metal", "method": {"name": "r²SCAN", "program": "dft", "known_error": "In our tests on 21 metals, its reflectance near 633 nm missed the measured one by 4 percentage points in the median, but by 19 to 28 in copper, TiN and AuAl₂, and in an earlier test by 38 in VN."}, "notes": ["The spectrum is that of independent particles, without local fields or spin–orbit coupling. The free electrons' damping isn't calculated, but taken as 0.1 eV. The transitions between bands are smeared by 0.1 eV, and their lifetimes, which would smooth peaks and dips, are left out.", "A reflectance is a flat surface's at normal incidence, and the colour is that of its mirror reflection in daylight. They and ε are means over polarisations. The film is free-standing and has that mean ε, and the sunlight is AM1.5G. The sphere is far smaller than the wavelength, and a value for a range is a mean over photon energy.", "These are the figures of the magnetic order that is given, and can change much with that order. The plasma energy and colour can be far off if the moments are false.", "The lowest plasmon is taken as the first energy at which ε₁ rises through zero with an ε₂ under 2, or under 5 if that zero is sharp.", "The remaining notes are on the crystal's structure and ground state.", "r²SCAN can give a metal moments that are too large, or that the real one lacks, and can choose the wrong order."], "structure": {"cell": {"a": 8.768, "b": 2.685, "c": 4.611, "beta": 100.33}, "sites": [["Ni", "2a", 0, 0, 0], ["Rh", "2d", 0, 0.5, 0.5], ["Ir", "4i", 0.2511, 0, 0.7546]], "relaxed_in": "r²SCAN", "starting_structure": "a calculated one from the Alexandria database"}, "values": {"unscreened_plasma_energy_of_free_electrons_eV": 6.68, "least_unscreened_plasma_energy_over_polarisations_eV": 5.2, "polarisation_of_plasmon_and_onset": "in the direction in which the crystal conducts best", "lowest_plasmon_eV": null, "interband_onset_eV": null, "reflectance_percent": {"450 nm": 72, "550 nm": 76, "633 nm": 78, "650 nm": 78}, "permittivity_at_633_nm": {"ε1": -28, "ε2": 34}, "interband_ε2": {"0.5 eV": 181, "0.75 eV": 135, "1 eV": 92, "1.25 eV": 66, "1.5 eV": 47, "2 eV": 32, "3 eV": 17, "5 eV": 5.5}, "plasmonic_quality_−ε1/ε2_at_633_nm": 0.81, "colour_CIELAB": {"L*": 90, "a*": 0, "b*": 3, "C*": 3}, "sunlight_absorbed_by_an_opaque_piece_percent": 21, "daylight_through_a_10_nm_film_percent": 11, "width_of_hyperbolic_range_eV": 0.0, "absorption_of_a_small_sphere_in_water_um2_per_um3": {"400 to 700 nm": 7.9, "700 to 1350 nm": 1.7}, "mean_interband_ε2_from_800_to_2500_nm": 98}, "ground_state": {"method": "r²SCAN", "program": "dft", "energy_above_hull_meV_per_atom": 27, "magnetic_order": "ferromagnetic"}, "notes_on_the_results": {"notes": ["The free electrons' plasma energy is 6.68 eV (7.6 along b, 7.0 at 5° from c and 5.2 nearly perpendicular to the bc plane). The plasmon is given for light polarised in the direction in which the crystal conducts best. That polarisation's ε₁ first rises through zero at 8.50 eV, but with an ε₂ of 3.3 that is too damped to count as a plasmon. With such a loss a zero counts only if its width is under a fifth of its energy, and this one's width is more than that energy. That polarisation has no plasmon up to 24 eV.", "For light polarised in the direction in which the crystal conducts best, the ε₂ of the transitions between bands is already over 1 at 0.3 eV, the lowest energy that is looked at, so no onset is given.", "The absorption of a small sphere of it in water has no strong, clear peak between 0.5 and 5 eV, but rises to 80 μm² per μm³ by 5 eV. The sphere's plasmon needs ε₁ near −3.5 and a small ε₂."]}, "run_times": {"this_property": ["r²SCAN single point with independent-particle optics (4 atoms, 4,320 k-points, 2,160-point k-mesh for the optics, 75 bands, k·p interpolation between the k-points, spin-polarised): 92 s on 16 vCPUs (Intel Xeon)."]}}